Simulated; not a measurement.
{"formula": "Cs3CoCl5", "space_group": "I4/mcm", "property": "band gap", "method": {"name": "HSE06, without phonons or spin–orbit coupling", "program": "dft", "known_error": "In our tests on 44 magnetic insulators of 3d metals, HSE06 missed the measured gap, mostly an edge of absorption, by 0.7 eV on average, and was usually too wide."}, "notes": ["The least direct gap is taken within one spin.", "Excitations within a partly filled d shell can absorb light far below this gap.", "Coordinates of k are in the reciprocal axes of the conventional cell.", "The remaining notes are on the crystal's structure and ground state.", "r²SCAN+U+rVV10 can choose the wrong magnetic order, or give one to a crystal that really has none."], "caution": "The crystal's structure or ground state is in some doubt; see the notes after the results.", "structure": {"cell": {"a": 9.081, "c": 14.465}, "sites": [["Cs", "4a", 0, 0, 0.25], ["Cs", "8h", 0.1609, 0.6609, 0], ["Co", "4b", 0, 0.5, 0.25], ["Cl", "4c", 0, 0, 0], ["Cl", "16l", 0.1429, 0.6429, 0.3423]], "relaxed_in": "r²SCAN+U+rVV10 (U = 2.3 eV on Co)", "starting_structure": "a measured one from the Crystallography Open Database"}, "values": {"band_gap_eV": 4.64, "gap_type": "indirect", "valence_top_at": "zone-boundary point k = (0.5, 0.5, 0)", "conduction_bottom_at": "zone-boundary point k = (0, 0, 1)", "least_direct_gap_eV": 4.68, "least_direct_gap_at": "zone-boundary point k = (0, 0, 1)", "sizes_of_the_largest_moments_within_atomic_spheres_μB": {"Co": 2.59}}, "measured": ["Measured: ordered moment 3.2 μB (tetragonal, for Co, neutron diffraction)."], "ground_state": {"method": "r²SCAN+U+rVV10", "program": "dft", "energy_above_hull_meV_per_atom": 0, "band_gap_eV": 3.59, "magnetic_order": "ferromagnetic", "kind_of_order_is_decided_in_this_method": false}, "notes_on_the_results": {"notes": ["Both edges belong to the minority spin.", "The remaining notes are on the crystal's structure and ground state.", "The magnetic order is undecided, since the lowest states are too close to rank with confidence.", "The gap depends on the order: in r²SCAN+U+rVV10 and on the same k-points, another state, with opposed spins and no net moment, has a gap that is 0.09 eV wider."]}, "run_times": {"this_property": ["HSE06 single point with band energies (18 atoms, 2×2×2 k-mesh, bands at 2 k-points, spin-polarised): 48 s on 16 vCPUs (AMD EPYC)."]}}